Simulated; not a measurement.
{"formula": "Nb3Te4", "space_group": "P6_3/m", "property": "core-level shift in X-ray photoemission", "of": {"line": "Nb 3d", "reference": "niobium, in space group 229"}, "method": {"name": "r²SCAN without spin–orbit coupling, with a core electron lifted to the Fermi level on one atom in a supercell of 42 atoms, and the valence electrons relaxed (ΔSCF). Our own script subtracts the reference crystal's result", "program": "VASP 6.6.1", "known_error": "In our tests on 43 lines of metals it missed the measured shifts by 0.3 eV on average, and Pd's and Pt's in intermetallics were about 0.6 too high."}, "notes": ["A positive shift is a higher binding energy than the reference's. The initial-state part is from the level's depth in the ground state, and the screening part is positive where the hole is screened less well than in the reference. Satellites, vibrations and surfaces are left out.", "The level's depth is from the crystal's own cell, and the screening part from two runs of the supercell with the same settings, with the hole and without. There the hole's atom is a species of its own, and the others may have softer PAW files.", "The reference was calculated at its measured structure."], "caution": "The crystal's structure or ground state is in some doubt; see the notes after the results.", "values": {"binding_energy_from_the_fermi_level_eV": 203.24, "binding_energy_shift_eV": 0.94, "initial_state_part_eV": 1.08, "screening_part_eV": -0.15, "counted_from": "the Fermi level", "reference_counted_from": "the Fermi level"}, "structure": {"cell": {"a": 10.734, "c": 3.649}, "sites": [["Nb", "6h", 0.4889, 0.1018, 0.25], ["Te", "2c", "1/3", "2/3", 0.25], ["Te", "6h", 0.337, 0.2723, 0.25]], "relaxed_in": "r²SCAN+rVV10", "starting_structure": "a measured one from the Crystallography Open Database"}, "ground_state": {"method": "r²SCAN+rVV10", "program": "our DFT code", "energy_above_hull_meV_per_atom": 0, "magnetic_order": "none"}, "notes_on_the_results": {"notes": ["The remaining notes are on the crystal's structure and ground state.", "Learned potentials relaxed some other structures of this formula and put them higher, and DFT didn't calculate them, so one may still be lower."]}, "run_times": {"this_property": ["VASP, r²SCAN ground state with its core levels, 2 runs: 19 s (1 atom, 23×23×23 k-mesh) and 3.5 min (14 atoms, 350 k-points) on 16 vCPUs.", "VASP, r²SCAN ΔSCF core-level binding energy from a ground state and a core-hole run, 2 runs: 7.2 min (27 atoms, 4×4×4 k-mesh) and 16 min (42 atoms, 3×3×3 k-mesh) on 16 vCPUs (AMD EPYC).", "Together these used 7.3 vCPU-hours.", "Its runs, timed or not, include those on its reference."]}}